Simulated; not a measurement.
{"formula": "Sr2CrPt3As4", "space_group": "P-4m2", "property": "Bader charges", "method": {"name": "r²SCAN, with Bader's analysis of the density", "program": "our DFT code", "known_error": "In our tests on over 100 crystals, our DFT code's and VASP's mean charges of an element differed by 0.01 e in the median, and by about 0.3 e at most, in perchlorates, where our DFT code's match a calculation with all the electrons."}, "notes": ["Sites are numbered by element in the order of the structure's list, and are given only where an element's atoms differ by 0.05 e or more.", "A Bader charge is not an oxidation state: in a salt it's usually smaller, and in an alloy it also counts how the atoms share the space.", "Our own script averages the atoms' charges, and gives any maximum of the density on a bond between two like atoms of a non-metal or metalloid to those atoms.", "Electrons between the atoms, as in an electride, count as an atom's unless the density has a maximum there.", "The values leave out spin–orbit coupling.", "The remaining notes are on the crystal's structure and ground state.", "r²SCAN puts the magnetic metals Cr, Fe and Co too low in energy beside many of their compounds, so one that has been made can seem unstable, most of all where that element is among its competing phases.", "r²SCAN can give a metal moments that are too large, or that the real one lacks, and can choose the wrong order."], "caution": "The crystal's structure or ground state is in some doubt; see the notes after the results.", "structure": {"cell": {"a": 4.399, "c": 10.356}, "sites": [["Sr", "2g", 0, 0.5, 0.2555], ["Cr", "1a", 0, 0, 0], ["Pt", "1b", 0.5, 0.5, 0], ["Pt", "2g", 0, 0.5, 0.6187], ["As", "1c", 0.5, 0.5, 0.5], ["As", "1d", 0, 0, 0.5], ["As", "2g", 0, 0.5, 0.863]], "relaxed_in": "r²SCAN", "starting_structure": "a calculated one from the Alexandria database"}, "values": {"mean_charges_e": {"Sr": 1.43, "Cr": 0.81, "Pt": -0.82, "As": -0.31}, "charges_of_unlike_sites_e": {"As1": 0.02, "As2": 0.03, "As3": -0.64}, "mean_basin_volumes_Å3": {"Sr": 17.9, "Cr": 14.1, "Pt": 23.4, "As": 20.1}}, "ground_state": {"method": "r²SCAN", "program": "our DFT code", "energy_above_hull_meV_per_atom": 78, "magnetic_order": "antiferromagnetic"}, "notes_on_the_results": {"notes": ["The remaining notes are on the crystal's structure and ground state.", "In its magnetic order, a distortion shifts atoms by up to 0.03 Å, which is averaged out in the structure that is given."]}, "run_times": {"this_property": ["Our DFT code, r²SCAN single point with Bader charges (20 atoms, 240 k-points, spin-polarised): 80 s on 16 vCPUs (AMD EPYC)."]}}